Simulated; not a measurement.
{"formula": "FeC6N6H4", "space_group": "P2_1/c", "property": "large polarons", "method": {"name": "r²SCAN+rVV10, by Fröhlich's model and Feynman's solution of it, from the band masses, the Born charges and the vibrations at Γ, with the response to a field in r²SCAN", "program": "dft", "known_error": "In our tests on six simple semiconductors and halides, the electrons' coupling lay within 20% of the value that follows from measurements in five (listed by Devreese, arXiv:cond-mat/0004497) and was half of it in CuCl (whose measured phonon we took from memory), and holes, edges of d or f bands and compounds of Pb, Bi or Po weren't tested."}, "notes": ["Masses are in electron masses, at the polar phonons' energy from each band edge, and α is the Fröhlich coupling. The model leaves out short-range forces, which can trap a carrier whatever its α.", "Here k is in the reciprocal vectors of the cell that is given.", "The remaining notes are on the crystal's structure and ground state.", "In a crystal of molecules, the gap in r²SCAN+rVV10 was typically 35 to 45% narrower than by G₀W₀ in our tests."], "caution": "Some of these results are doubtful; see the notes after them.", "values": {"electron_frohlich_coupling": null, "electron_polaron_binding_meV": null, "electron_polaron_mass_m_e": null, "hole_frohlich_coupling": null, "hole_polaron_binding_meV": null, "hole_polaron_mass_m_e": null, "mean_longitudinal_polar_phonon_meV": 79}, "structure": {"cell": {"a": 6.114, "b": 10.764, "c": 6.944, "beta": 104.78}, "sites": [["Fe", "2a", 0, 0, 0], ["C", "4e", 0.1419, 0.051, 0.8071], ["C", "4e", 0.1708, 0.645, 0.5338], ["C", "4e", 0.2266, 0.0741, 0.2026], ["N", "4e", 0.2291, 0.0809, 0.6848], ["N", "4e", 0.2811, 0.7339, 0.5558], ["N", "4e", 0.3642, 0.1165, 0.3345], ["H", "4e", 0.2908, 0.098, 0.5621], ["H", "4e", 0.4157, 0.7009, 0.094]], "relaxed_in": "r²SCAN+rVV10", "starting_structure": "a measured one from the Crystallography Open Database"}, "ground_state": {"method": "r²SCAN+rVV10", "program": "dft", "energy_above_hull_meV_per_atom": 376, "magnetic_order": "none"}, "notes_on_the_results": {"notes": ["ε∞ is 2.78 and ε₀ is 4.69, and 1/ε∞ − 1/ε₀, as a mean over directions, is 0.147. The longitudinal polar modes that screen most lie between 25 and 343 meV. One mean stands for them only roughly.", "Electrons, at Γ: the conductivity mass is 2.8, and α uses ⟨√m⟩² = 5.2, over 2 bands. Summed over the polar modes, α is 5.09, and with a mean phonon of 79 meV the length √(ħ/2mω) is 3.0 Å. The polaron is bound by 435 meV, and its mass is 9.6. The bands' mixing, which is left out, would make the polaron heavier. By direction and band, the masses run from about 2.6 to 13 or more, so one mass stands for them only roughly. So heavy a carrier, with so short a length, may really be a small polaron, which this model doesn't describe. None of these numbers for the electrons counts as a value, since their band is so far from a parabola that the fitted conductivity mass may be far too light, and since in r²SCAN+rVV10 another valley at a point near k = (0.38, 0, −0.41), or a flat stretch of the band, lies within 0.05 eV of their edge, and the model leaves that out.", "Holes, at a point near k = (0.21, 0, 0.43): the conductivity mass is 3.7, and α uses ⟨√m⟩² = 9.8. Summed over the polar modes, α is 7.03, and with a mean phonon of 78 meV the length √(ħ/2mω) is 2.2 Å. The polaron is bound by 640 meV, and its mass is 110. With the band's anisotropy, the coupling is taken to add to the polaron's mass as α = 7.88 would in a round band. By direction and band, the masses run from about 3.2 to 21 or more, so one mass stands for them only roughly. The polaron's binding and mass are unsure, since so strongly coupled a carrier may well trap itself and hop, which a large polaron's model doesn't describe. None of these numbers for the holes counts as a value, since in some directions their band turns back short of the energy at which its mass is fitted, which can make the conductivity mass several times too light, and since in r²SCAN+rVV10 another valley at Γ, or a flat stretch of the band, lies within 0.05 eV of their edge, and the model leaves that out.", "The lowest vibration at Γ, at 24 cm⁻¹, is too near zero to tell whether the crystal would distort.", "The remaining notes are on the crystal's structure and ground state.", "Its volume ends 5% smaller than in the measured structure from which it began. The calculation leaves out thermal and zero-point expansion."]}, "run_times": {"this_property": ["r²SCAN+rVV10 finite-difference Γ-point phonons with their ground state (34 atoms, 24 k-points): 3.0 min on 16 vCPUs (AMD EPYC).", "r²SCAN DFPT permittivity and Born charges with their ground state (34 atoms, 24 k-points, further k-points of its own for the field's response): 13 s on 16 vCPUs (Intel Xeon).", "r²SCAN+rVV10 single point with band energies, 8 runs (34 atoms, 24 k-points): from 5 s (bands at 10 k-points) to 16 s (bands at 105 k-points) on 16 vCPUs, summing to 71 s.", "Together these used 70 vCPU-minutes."]}}